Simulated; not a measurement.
{"film": "amorphous In–Ga–Zn oxide (In:Ga:Zn = 1:3:2)", "defect": "two H in an oxygen vacancy", "method": "Plane-wave PAW DFT in VASP 6.6.1, with the potentials In_d, Ga_d_GW, Zn, O and H, at 450 eV, in a periodic amorphous cell of about 72 metal atoms, made self-consistent at the one k-point (¼, ¼, ¼). Each run begins with a rough one in PBEsol, which in a charged cell gives a BRMIX warning, as it starts from neutral atoms. Every run is a single point at a structure that r²SCAN relaxed in our DFT code, in a cell that a learned potential had quenched. A defect's structure is a minimum from a search about one site. It needn't be the lowest there, nor its charge the stable one. The cell has one defect for about 100 O, and a uniform background cancels any charge. Its O are matched to the perfect film's by the least movement, which also names any vacant site, and a distance from the defect is from the nearest of that site and its H. r²SCAN and LAK are meta-GGAs, and HSE06 is a screened hybrid. A quadrupole coupling, as NMR sees it, is C_Q = eQV_zz/h, where V_zz is the largest principal value in size of the electric field gradient at the nucleus, with the atoms at rest and no spin. η is that tensor's asymmetry, from 0 to 1, and near 1 the sign of C_Q means little. Q is 2.85783 for ²H, −25.58 for ¹⁷O, 772 for ¹¹⁵In, 107 for ⁷¹Ga and 122 for ⁶⁷Zn, in mb (Pyykkö, Mol. Phys. 116, 1328, 2018), the last good to 8%. The cores are frozen, so their polarisation is left out. The atoms described are any H, any hydroxyl's O, the nearest metal to any H on metal and, where electrons are trapped, the nearby metal or pair of metals whose spheres gain most s electrons in r²SCAN. Beside an H, those must also match the metals that hold the electrons in our DFT code. If that leaves no O or no metal, the most changed one is added, which is that within 4 Å whose 1s level the defect moves most, up or down. In, Ga and Zn count as bonded to O within 2.65, 2.35 and 2.5 Å, and to H within 2.45, 2.2 and 2.25, and H to O within 1.3.", "film's_making": "The film is modelled by 8 cubic, periodic and stoichiometric cells of 168 atoms, with no surface and no hydrogen of their own. A learned potential cooled each from a melt, at 10 K/ps from 1,900 to 700 K, at no pressure. r²SCAN relaxed the cells to zero pressure, though a cube keeps a shear stress of about 1 GPa, and aged them: it put a vacancy (neutral, and +2) or a proton at each O, or a hydride beside each metal atom, relaxed, undid that and relaxed again, and kept any form that was over 0.04 eV lower with no O–O or metal–metal bond. A wider search can still find lower ones. A sputtered or ALD film isn't made so, and its structure may differ.", "known_errors": "Against PySCF's r²SCAN with all electrons in 11 small molecules, the gradients at In, Ga and Zn were on average 10 to 12% too small with the usual potentials, and 2 to 4% with semicore ones, which free the next s and p shells. With either they were about 4% too small at O, and 3% too large at H. In four cells of amorphous InGaZnO₄, semicore potentials raised In's by 10%, Ga's by 9% and Zn's by 4%. No value here is corrected for that. In five defects' cells with the usual potentials, a cutoff of 600 eV or four k-points moved an element's in r²SCAN by under 1% on average. No larger cell was tried, and no second code has repeated a film.", "lab_check": "Against seven measured couplings of Zn, Ga and O in crystalline oxides and hydroxides, r²SCAN's median miss was 20%, which misses our bar of 15%, LAK's 20% and HSE06's 18%. r²SCAN's were 20 to 26% too small at three Ga, 43% at the one Zn, and up to 17% too large at three O. With semicore potentials, which we tried afterwards, its median miss was 18%. We found none at In or H, or in a film.", "series": "Quadrupole couplings: pairs of H in oxygen vacancies in amorphous In–Ga–Zn oxide (In:Ga:Zn = 1:3:2)", "cell": {"name": "cell 8, site 108", "atoms_with_no_defect": "In12 Ga36 Zn24 O96", "side_Å": 12.84, "film's_density_g/cm³": 5.48}, "charge": "+2", "hydrogen_is": "one H on metal and a hydroxyl", "metals_about_the_vacant_site_in_the_perfect_film": "GaZn3", "atoms_within_4_Å_of_the_defect_or_described_below,_by_their_numbers_in_this_cell,_xyz_in_Å": "the vacant site: 0.04 -0.30 -0.19; H 167: 0.00 0.00 0.00; H 168: 0.85 1.52 2.00; O 104: 1.06 0.66 2.40; Zn 71: -0.41 1.34 -1.06; Zn 60: -1.71 -0.49 0.30; O 128: 0.44 3.49 2.43; Ga 28: 1.84 -0.38 1.03; Ga 26: -0.59 2.56 3.66; Zn 69: 2.31 1.18 4.00; O 160: -1.93 -1.60 -1.33; O 131: 2.75 1.09 0.21; O 155: 2.35 -1.67 -0.39; O 121: 1.03 -1.95 1.72; O 149: -2.36 1.30 -0.44; O 117: 0.40 2.94 -0.34; O 125: -1.89 1.68 2.64; O 73: 0.68 1.88 4.81; Zn 59: -0.40 -2.45 -2.01; O 158: 3.49 2.29 2.76; Zn 49: 2.42 3.88 2.41; O 99: -0.36 0.64 -2.88; Ga 36: -0.26 4.21 0.87; Ga 17: 2.22 2.77 -0.51; O 151: -1.91 -1.19 2.18; Ga 34: 1.50 -3.25 0.41; O 72: 0.05 -3.77 -0.59; Ga 44: 4.33 1.27 1.44; O 78: 3.71 -0.56 1.89; Ga 19: -0.36 -2.08 2.88; O 154: 1.18 -2.21 -3.05; O 152: 2.94 4.17 0.47; Ga 46: -2.51 0.14 3.43; Zn 51: -2.87 2.43 1.13; O 75: 3.05 -0.54 4.61", "nuclei": [{"nucleus": "²H of atom 167", "is": "an H on metal", "neighbours_(and_how_many_O_each_metal_has)": "Zn at 1.76 Å (3 O), Zn at 1.80 Å (3 O), Ga at 2.15 Å (5 O); nearest O at 2.70 and 2.73 Å", "C_Q_MHz": {"r²SCAN": -0.037, "LAK": -0.038, "HSE06": -0.039}, "η": {"r²SCAN": 0.21, "LAK": 0.23, "HSE06": 0.2}}, {"nucleus": "²H of atom 168", "is": "a hydroxyl's H", "neighbours_(and_how_many_O_each_metal_has)": "nearest O at 0.971 and 2.06 Å; its O has Ga at 1.88 Å (5 O), Zn at 2.10 Å (5 O)", "C_Q_MHz": {"r²SCAN": 0.277, "LAK": 0.277, "HSE06": 0.279}, "η": {"r²SCAN": 0.07, "LAK": 0.08, "HSE06": 0.07}}, {"nucleus": "¹⁷O of atom 104", "is": "a hydroxyl's O", "neighbours_(and_how_many_O_each_metal_has)": "Ga at 1.88 Å (5 O), Zn at 2.10 Å (5 O); H at 0.971 Å", "from_the_defect_Å": 0.97, "in_the_perfect_film": "Ga at 1.91 Å (4 O), Ga at 1.94 Å (5 O), Zn at 2.01 Å (4 O)", "moved_from_there_Å": 0.53, "in_the_perfect_film_in_r²SCAN": {"C_Q_MHz": 3.57, "η": 0.82}, "C_Q_MHz": {"r²SCAN": -6.43, "LAK": -6.72, "HSE06": -6.45}, "η": {"r²SCAN": 0.78, "LAK": 0.69, "HSE06": 0.81}}, {"nucleus": "⁶⁷Zn of atom 71", "is": "the nearest metal to an H on metal", "neighbours": "O at 1.94, 1.95 and 2.05 Å; H at 1.76 Å; nearest metal Zn at 2.62 Å", "from_the_defect_Å": 1.76, "in_the_perfect_film": "O at 1.92, 1.94, 1.99 and 2.06 Å; nearest metal Zn at 2.76 Å", "moved_from_there_Å": 0.09, "in_the_perfect_film_in_r²SCAN": {"C_Q_MHz": -18.1, "η": 0.76}, "C_Q_MHz": {"r²SCAN": -16.7, "LAK": -17.0, "HSE06": -17.1}, "η": {"r²SCAN": 0.9, "LAK": 0.91, "HSE06": 0.88}}], "other_atoms_within_4_Å": {"columns": "the atom (and its neighbours), its distance from the defect in Å, C_Q in MHz in the perfect film in r²SCAN, the same here in r²SCAN, LAK and HSE06, and η here in r²SCAN", "rows": ["Zn 60 (3 O and 1 H, was 4 O) 1.80 14.5 12.9 13.0 13.0 0.89", "O 128 (Ga2Zn) 2.06 4.99 4.71 4.39 4.89 0.44", "Ga 28 (5 O and 1 H, was 5 O) 2.15 11.0 31.1 31.6 32.1 0.11", "Ga 26 (4 O) 2.43 -16.5 -12.4 -12.5 -12.9 0.82", "Zn 69 (5 O, was 4 O) 2.50 -9.2 -8.9 -9.1 -9.3 0.70", "O 160 (GaZn2, was GaZn3) 2.63 3.67 4.76 4.50 4.91 0.20", "O 131 (Ga3Zn) 2.65 2.85 2.52 2.39 2.62 0.57", "O 155 (InGa2Zn) 2.69 2.29 -2.54 -2.40 -2.57 0.99", "O 121 (Ga3) 2.72 -3.53 4.36 4.02 4.59 0.78", "O 149 (GaZn3) 2.73 -2.87 3.12 2.91 3.27 0.84", "O 117 (Ga2Zn) 2.78 5.98 6.09 5.76 6.26 0.40", "O 125 (Ga2Zn) 2.81 5.99 5.72 5.30 5.92 0.44", "O 73 (Ga2Zn) 2.83 5.66 5.67 5.24 5.88 0.58", "Zn 59 (4 O) 2.85 -16.6 35.1 35.6 35.8 0.83", "O 158 (InGaZn2) 2.85 -1.39 -1.48 -1.38 -1.56 0.40", "Zn 49 (4 O) 2.86 14.4 15.5 15.8 15.7 0.72", "O 99 (InZn3) 2.87 -2.66 2.81 2.69 2.91 0.60", "Ga 36 (4 O) 3.12 11.3 11.2 11.2 11.6 0.30", "Ga 17 (4 O) 3.13 -17.7 -19.9 -19.9 -20.8 0.85", "O 151 (Ga2Zn2) 3.13 2.49 3.33 3.18 3.44 0.19", "Ga 34 (5 O) 3.35 6.5 7.7 7.8 8.1 0.94", "O 72 (Ga2Zn) 3.50 -4.24 -4.15 -3.94 -4.32 0.69", "Ga 44 (5 O) 3.53 9.8 15.8 15.8 16.4 0.21", "O 78 (InGa3, was InGa2) 3.54 2.89 1.78 1.71 1.83 0.81", "Ga 19 (4 O) 3.57 -22.3 -19.3 -19.2 -20.0 0.98", "O 154 (InGaZn2) 3.62 2.61 -1.61 -1.62 -1.56 0.87", "O 152 (InGaZn2) 3.71 2.40 2.36 2.18 2.44 0.77", "Ga 46 (4 O) 3.90 13.2 12.7 12.7 13.4 0.46", "Zn 51 (4 O) 3.93 6.9 -6.6 -6.8 -6.9 0.70", "O 75 (Ga2Zn) 3.98 5.35 5.47 5.07 5.71 0.28"]}, "run_times": ["r²SCAN ground state, with core levels and field gradients, in VASP, 2 runs (168 to 169 atoms): 758 to 898 s each on 16 vCPUs (Intel Xeon).", "LAK ground state, with core levels and field gradients, in VASP (169 atoms): 1,091 s on 16 vCPUs (AMD EPYC).", "HSE06 ground state, with core levels and field gradients, in VASP (169 atoms): 4,061 s on 16 vCPUs (AMD EPYC)."]}